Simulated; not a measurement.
{"formula": "Cu2CdSiS4", "space_group": "I-42m", "property": "band gap under pressure", "method": {"name": "r²SCAN, from cells of slightly less and more volume with the shape and atoms relaxed, at 0 K", "program": "dft", "known_error": "In our tests of r²SCAN on nine mostly stiff crystals without moments, the gap's dE/d ln V was on average 1.0 eV from the measured one and its dE/dP 7 meV per GPa, though a soft crystal's error per GPa can be many times that."}, "notes": ["The remaining notes are on the crystal's structure and ground state.", "r²SCAN puts Cu's and Ag's filled d levels too high, so such a compound's gap is typically 0.6 to 1.1 eV too narrow, and can close."], "structure": {"cell": {"a": 5.457, "c": 10.252}, "sites": [["Cu", "4d", 0, 0.5, 0.25], ["Cd", "2a", 0, 0, 0], ["Si", "2b", 0, 0, 0.5], ["S", "8i", 0.2186, 0.2186, 0.3705]], "relaxed_in": "r²SCAN", "starting_structure": "a calculated one from the Alexandria database"}, "values": {"gap_slope_with_pressure_meV_per_GPa": 56.1, "gap_slope_with_log_volume_eV": -4.57, "least_direct_gap_slope_with_log_volume_eV": -4.57, "hydrostatic_bulk_modulus_GPa": 81.4}, "ground_state": {"method": "r²SCAN", "program": "dft", "energy_above_hull_meV_per_atom": 0, "band_gap_eV": 1.4, "magnetic_order": "none"}, "notes_on_the_results": {"notes": ["With 2% less and more volume (steps of 0.02 in ln V), and the shape and atoms relaxed, the pressure changes by +1.71 and −1.55 GPa, which is a bulk modulus of 81.4 GPa. Each 1% of volume changes a by 0.28% and c by 0.43%.", "The r²SCAN gap changes by +92 meV when squeezed and by −91 meV when stretched, so dE/d ln V is −4.57 eV and dE/dP is 56.1 meV per GPa.", "The gap stays direct, so the least direct gap has nearly the same slope."]}, "run_times": {"this_property": ["r²SCAN relaxation in a fixed cell, 5 runs (8 atoms, 245 k-points): from 8 s (1 step) to 18 s (3 steps) on 4 vCPUs (AMD EPYC), summing to 69 s.", "r²SCAN single point with band energies, 3 runs (8 atoms, 75 k-points, bands at 40 k-points): 7 to 11 s each on 4 vCPUs (AMD EPYC), summing to 29 s.", "Together these used 6.5 vCPU-minutes."]}}